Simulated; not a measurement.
{"film": "amorphous Zr₂Al₂O₇", "gas": "NH₃", "bond": "Al–O", "reaction": "Al–O + NH₃ → Al–NH₂ + H–O", "method": "Plane-wave PAW DFT in VASP 6.6.1, at Γ, in fixed periodic cells with one molecule and no spin. The learned potential PET-MAD, with D3(BJ), proposed paths from each bond's roomiest sides, chose the bonds that DFT repeats, and chose the optimiser's steps. r²SCAN+rVV10 converged every minimum and saddle on its own forces at 400 eV, and relaxed down both sides of each saddle. Vibrations, and the energies that an outcome or a doubt quotes, are also at those settings. The other energies are single points at those structures, at 600 eV and with harder PAW datasets for most non-metals, in r²SCAN+rVV10, r²SCAN, rev-vdW-DF2 and PBE0-D3(BJ), of which the last three may prefer other structures. The top and the products were also tried as a triplet and with opposed spins, in r²SCAN+rVV10.", "cells": "The film is modelled by 6 periodic cells, with no surface, which were chosen from 8 for a low energy and a wide gap. First the learned potential PET-MAD-S 1.6 quenched them from the melt at a median of about 60 K/ps, with springs to keep hot anions from pairing. r²SCAN, in an earlier build of our DFT code, then aged each by keeping whichever of over 100 local disturbances lowered it, and r²SCAN+rVV10 relaxed it to zero stress. This record uses 3 of them, with their atoms relaxed again in VASP.", "atoms_in_a_cell": {"Al": 20, "O": 70, "Zr": 20}, "check_against_measurements": "These reactions missed our check against the literature, which is thin, and covers only H₂O and H₂ at Si–O, Ge–O, Si–Si and Si–N. With zero-point energies, r²SCAN+rVV10's lowest energies of reaction were 0.5 to 1.6 eV under four measured enthalpies, in silica, a sodium silicate and amorphous silicon, with one sign right. That mean error of 1.1 eV, or 530% of their size, misses both our first mark of 35% and the looser 0.3 eV that replaced it. Looking afterwards, we found each measured value between our lowest and typical ones, so these quickly made cells' most strained bonds are probably weaker than those that such measurements see. Only two of three measured orders were right, as H₂ came out harder to free from silicon than from its nitride. Two barriers met their mark of 25% on average, which says little: H₂'s release from silicon was 36% too high, and SiO₂'s typical barrier for H₂O matched a value that a model only extrapolates from the growth of cracks.", "known_errors": "In 14 such reactions of small molecules, all four functionals put the top too low against CCSD(T), by 0.16 to 0.23 eV on average (12 to 18%). So their agreement doesn't bound the error, and a rate may be 10³ to 10⁴ times too high at 25 °C, though tunnelling would raise the true one. Their energies of reaction were 0.03 to 0.05 eV off (4 to 8%). At 26 bonds in films, none of them a sulphide or selenide, our second DFT code agreed in r²SCAN+rVV10 to about 0.01 eV (1 to 2%). So did a 2×2×2 mesh, but for In₂O₃ and silicon's Si–Si, where it was 0.05 to 0.08 eV higher (3 to 13%). The search can miss the molecule's lowest pose near a bond, which leaves a barrier too low. The rest is by the learned potential. In a cell twice as wide, tops moved by 0.05 eV on average (3%) and products by 0.08 eV (13%), mostly down. The choice of random bonds leaves a typical value unsure by about 0.2 eV (11% of a top, and 27% of an energy of reaction), and a lowest value depends on these cells' few most strained bonds. The search is less sure in a film with a metal. In three of six such cases, twice the effort found a top or products 0.3 to 0.4 eV lower (about half the lowest values' mean size). It moved medians by up to 0.4 eV (45% of their mean size) for H₂O, and by up to 1.9 eV (160%) for HBr in Al₂O₃, so a large molecule's typical values in a dense film mean little.", "definitions": "The molecule H–Y splits across one of the film's bonds M–X, to give M–Y and X–H. Here M is Al, X is O, and Y is the molecule's N. At a metal, Y usually ends among several cations, of which M is only one and needn't be the nearest, so a film's different bonds can give much the same products. Energies over the free gas include the strain of making room in a cell of fixed volume, which a surface would spare, and which can outweigh the bonds' own energies in a dense film or for a large molecule. The molecule reacts alone, inside the film. A second molecule, a surface, a charge or a radical can lower the barrier greatly. Other reactions, as where H goes to an atom that isn't bonded to M, weren't searched, and may be easier or end lower. These products too may lie lower once they have moved further apart. The top is the path's highest saddle, and the barrier counts from the lowest minimum found before it, which is usually the intact molecule near the bond or bound to M. Its way through the film to that minimum isn't included, and may be the slower step. The potential also proposed other forms of the molecule and of the products near the path's two ends, and the ways between those and the path weren't followed. The energy of reaction is that of the products' lowest form found. Where the film relaxed lower once the gas was taken away, energies count from that. Rates are for one bond, by harmonic transition-state theory, with no tunnelling or back reaction. Only the molecule, M, X and X's own H vibrate, none more softly than 60 cm⁻¹. A prefactor goes with the barrier as given, and so holds the zero-point term. The rate at 1 bar is the rate once there times the chance that a molecule is there, in equilibrium with an ideal gas, and free energies have each gas at 1 bar. The film needn't last at these temperatures.", "search": "The cells have 289 such bonds. The potential searched 24 at random, and 24 more whose tops or products were their cell's lowest in a quicker look at the rest. At the random ones it found a saddle at 19, products that didn't last at 4 and other bonds reacting too or instead at 1. Those counts aren't DFT's. At each bond with a barrier the potential then tried eight more poses of the intact molecule, and any in which the film had moved far or settled was passed over. DFT relaxed the lowest if it looked likely to add at least 0.08 eV and a tenth to the barrier, beyond any lasting change of the film at the path's start. ", "summary_eV": {"the lowest top over the free gas": {"r²SCAN+rVV10": 0.98, "r²SCAN": 1.32, "rev-vdW-DF2": 1.17, "PBE0-D3(BJ)": 0.86, "note": "M and X stay bonded."}, "the barrier at the bond with the lowest top": {"r²SCAN+rVV10": 1.31, "r²SCAN": 1.3, "rev-vdW-DF2": 1.28, "PBE0-D3(BJ)": 1.29, "note": "M and X stay bonded."}, "the lowest energy of reaction": {"r²SCAN+rVV10": 0.11, "r²SCAN": 0.44, "rev-vdW-DF2": 0.4, "PBE0-D3(BJ)": -0.14, "note": "M and X stay bonded."}, "a typical top over the free gas": {"r²SCAN+rVV10": 2.52, "r²SCAN": 2.84, "rev-vdW-DF2": 2.79, "PBE0-D3(BJ)": 2.3, "note": "It's over 3 bonds. M and X stay bonded at 3 of them. A doubt at one of them: With the gas taken from the path's start, the film relaxes to a form 0.56 eV over its first, so energies over the bare film may be too high by as much, and the barrier off by as much."}, "a typical barrier": {"note": "None is given at a metal, where it would mostly measure dragging a bound molecule from another cation to a crowded bond."}, "a typical energy of reaction": {"r²SCAN+rVV10": 1.48, "r²SCAN": 1.81, "rev-vdW-DF2": 1.76, "PBE0-D3(BJ)": 1.26, "note": "It's over 3 bonds. M and X stay bonded at 3 of them. A doubt at one of them: With the gas taken from the path's start, the film relaxes to a form 0.56 eV over its first, so energies over the bare film may be too high by as much, and the barrier off by as much."}}, "methods_agree_on": {"the sign of the lowest energy of reaction": false, "the sign of a typical energy of reaction": true, "the order of the bonds' tops": false, "the order of their energies of reaction": false}, "bonds": [{"cell": 1, "atoms_M_and_X": [8, 28], "chosen_for": "being typical", "outcome": "The path has one saddle. The barrier counts from another minimum of the molecule's, which lies 0.52 eV under the path's start. The molecule rests on another atom than M, and the barrier includes its move from there, where it may split more easily. M and X stay bonded in the products.", "over_the_free_gas_and_the_bare_film_eV": {"before the top": {"r²SCAN+rVV10": 1.93, "r²SCAN": 2.27, "rev-vdW-DF2": 2.14, "PBE0-D3(BJ)": 1.8}, "top": {"r²SCAN+rVV10": 2.53, "r²SCAN": 2.87, "rev-vdW-DF2": 2.7, "PBE0-D3(BJ)": 2.43}, "products": {"r²SCAN+rVV10": 1.42, "r²SCAN": 1.77, "rev-vdW-DF2": 1.65, "PBE0-D3(BJ)": 1.3}}, "barrier_eV": {"r²SCAN+rVV10": 0.6, "r²SCAN": 0.59, "rev-vdW-DF2": 0.56, "PBE0-D3(BJ)": 0.63}, "r²SCAN+rVV10": {"zero-point_energies_to_add_eV": {"before the top": 0.16, "top": 0.01, "products": 0.15}, "top's_imaginary_wavenumber_with_the_rest_of_the_film_held_per_cm": 571, "bare_film": {"M's_neighbours_Å": "O 1.84, O 1.85, O 1.86, O 1.94, O 1.97, O 2.02", "X's_neighbours_Å": "Al 1.74, Al 1.85, Zr 2.18", "angles_at_X_from_M_degrees": [111, 114], "distances_Å": {"M–X": 1.85}, "Bader_charges": {"M": 2.52, "X": -1.57}, "gap_at_Γ_eV": {"r²SCAN+rVV10": 4.29, "PBE0-D3(BJ)": 6.2}}, "before the top": {"distances_Å": {"M–X": 1.84, "M–Y": 3.38, "Y–H": 1.03, "X–H": 3.98}, "Bader_charges": {"M": 2.52, "X": -1.57, "Y": -1.44, "H": 0.49}, "Y's_neighbours_Å": "H 1.02, H 1.03, H 1.03, Zr 2.27, Al 2.44, Zr 2.89", "other_bonds_changed": {"made": {"O–Zr": 1, "Zr–N(Y)": 1}, "parted": {"Al–O": 1}}, "gap_at_Γ_eV": {"r²SCAN+rVV10": 4.41, "PBE0-D3(BJ)": 6.34}}, "top": {"distances_Å": {"M–X": 1.92, "M–Y": 2.01, "Y–H": 1.18, "X–H": 1.35}, "Bader_charges": {"M": 2.5, "X": -1.52, "Y": -1.66, "H": 0.55}, "other_bonds_changed": {"made": {"Al–O": 1, "O–Zr": 2, "Zr–N(Y)": 2}, "parted": {"Al(M)–O": 1, "O–Zr": 1}}, "gap_at_Γ_eV": {"r²SCAN+rVV10": 4.09, "PBE0-D3(BJ)": 5.99}}, "products": {"distances_Å": {"M–X": 1.93, "M–Y": 1.95, "Y–H": 2.45, "X–H": 1.0}, "Bader_charges": {"M": 2.51, "X": -1.5, "Y": -1.6, "H": 0.64}, "Y's_neighbours_Å": "H 1.03, H 1.04, Al 1.95, Zr 2.30, Zr 2.42", "other_bonds_changed": {"made": {"Al–O": 1, "O–Zr": 2, "Zr–N(Y)": 2}, "parted": {"Al(M)–O": 1, "O–Zr": 2}}, "gap_at_Γ_eV": {"r²SCAN+rVV10": 4.03, "PBE0-D3(BJ)": 5.93}}, "atoms_about_M_at_the_top_Å": "Al(M) 0.00 0.00 0.00; O -0.97 -0.90 -1.20; O 0.58 -1.47 0.87; O 1.53 -0.39 -1.03; H(H) 0.19 1.83 0.45; O(X) -0.54 1.71 -0.69; O -1.66 0.27 1.08; N(Y) 0.94 1.31 1.19; H 0.67 0.79 2.03; H 1.87 1.14 0.72; Al -2.44 -1.00 0.00; Zr 0.64 -1.95 -2.17; Al 0.34 2.19 -2.18; O -3.05 0.23 -1.24; O 2.04 2.07 -1.64; Zr -2.60 2.16 -0.04; O -0.54 1.07 -3.24; O 3.35 1.41 0.41; O -0.50 1.72 3.21; O -1.31 3.34 1.37; O 0.89 4.02 0.26; Zr 0.70 3.34 2.32; Zr 3.26 1.19 2.49; O -3.00 2.89 -1.91; O -0.21 3.86 -2.51; O 2.77 3.53 1.80; O 1.93 2.30 3.79", "rates": {"25 °C": {"log10_prefactor_per_s": 15.2, "log10_rate_once_there_per_s": 5.0, "log10_rate_at_1_bar_per_s": -38.1, "its_range_over_the_methods": [-43.9, -36.5], "free_energy_of_reaction_eV": 2.05}, "400 °C": {"log10_prefactor_per_s": 13.8, "log10_rate_once_there_per_s": 9.3, "log10_rate_at_1_bar_per_s": -14.7, "its_range_over_the_methods": [-17.3, -14.0], "free_energy_of_reaction_eV": 2.74}, "900 °C": {"log10_prefactor_per_s": 13.4, "log10_rate_once_there_per_s": 10.8, "log10_rate_at_1_bar_per_s": -6.6, "its_range_over_the_methods": [-8.1, -6.2], "free_energy_of_reaction_eV": 3.63}}}}, {"cell": 2, "atoms_M_and_X": [3, 75], "chosen_for": "low products", "outcome": "The path has one saddle. The barrier counts from another minimum of the molecule's, which lies 0.08 eV under the path's start. The molecule rests on another atom than M, and the barrier includes its move from there, where it may split more easily. With the rest of the film held, the reacting atoms have no unstable vibration at the top, so their softest stands in for it, and any rate is rougher. M and X stay bonded in the products.", "over_the_free_gas_and_the_bare_film_eV": {"before the top": {"r²SCAN+rVV10": 0.93, "r²SCAN": 1.27, "rev-vdW-DF2": 1.05, "PBE0-D3(BJ)": 0.81}, "top": {"r²SCAN+rVV10": 1.93, "r²SCAN": 2.27, "rev-vdW-DF2": 2.1, "PBE0-D3(BJ)": 1.73}, "products": {"r²SCAN+rVV10": 0.11, "r²SCAN": 0.44, "rev-vdW-DF2": 0.4, "PBE0-D3(BJ)": -0.14}}, "barrier_eV": {"r²SCAN+rVV10": 1.0, "r²SCAN": 1.0, "rev-vdW-DF2": 1.05, "PBE0-D3(BJ)": 0.92}, "r²SCAN+rVV10": {"zero-point_energies_to_add_eV": {"before the top": 0.2, "top": 0.06, "products": 0.17}, "bare_film": {"M's_neighbours_Å": "O 1.74, O 1.75, O 1.79, O 1.79", "X's_neighbours_Å": "Al 1.75, Al 1.79, Zr 2.45", "angles_at_X_from_M_degrees": [112, 135], "distances_Å": {"M–X": 1.79}, "Bader_charges": {"M": 2.48, "X": -1.62}, "gap_at_Γ_eV": {"r²SCAN+rVV10": 4.17, "PBE0-D3(BJ)": 6.1}}, "before the top": {"distances_Å": {"M–X": 1.82, "M–Y": 2.65, "Y–H": 1.02, "X–H": 3.04}, "Bader_charges": {"M": 2.48, "X": -1.57, "Y": -1.49, "H": 0.48}, "Y's_neighbours_Å": "H 1.02, H 1.02, H 1.03, Al 1.92", "other_bonds_changed": {"made": {"Al–N(Y)": 1}}, "gap_at_Γ_eV": {"r²SCAN+rVV10": 4.11, "PBE0-D3(BJ)": 6.04}}, "top": {"distances_Å": {"M–X": 1.88, "M–Y": 2.57, "Y–H": 1.5, "X–H": 1.05}, "Bader_charges": {"M": 2.49, "X": -1.46, "Y": -1.6, "H": 0.61}, "other_bonds_changed": {"made": {"Al–N(Y)": 1}, "parted": {"Al–O": 1, "Al–O(X)": 1}}, "gap_at_Γ_eV": {"r²SCAN+rVV10": 4.05, "PBE0-D3(BJ)": 5.91}}, "products": {"distances_Å": {"M–X": 2.0, "M–Y": 1.93, "Y–H": 2.73, "X–H": 0.98}, "Bader_charges": {"M": 2.5, "X": -1.36, "Y": -1.67, "H": 0.62}, "Y's_neighbours_Å": "H 1.02, H 1.02, Al 1.82, Al 1.93", "other_bonds_changed": {"made": {"Al–O": 1, "Al–N(Y)": 1, "O(X)–Zr": 1}, "parted": {"Al–O": 2, "Al–O(X)": 1}}, "gap_at_Γ_eV": {"r²SCAN+rVV10": 4.24, "PBE0-D3(BJ)": 6.19}}, "atoms_about_M_at_the_top_Å": "Al(M) 0.00 0.00 0.00; O 1.21 0.86 -0.92; O 0.06 -1.65 -0.59; O -1.70 0.41 0.26; O(X) 0.38 0.62 1.73; H(H) 1.36 0.34 1.49; N(Y) 2.18 -0.85 1.05; H 2.42 -1.20 0.13; O -1.05 0.91 -2.33; Zr -1.82 2.33 0.96; Al 1.27 -2.07 2.04; Al 2.99 1.11 -0.79; H 3.05 -0.79 1.58; O 2.98 1.84 0.88; O -0.41 3.01 2.39; O 2.80 -2.52 -1.33; Zr 0.52 1.41 3.76; O 1.96 -3.57 1.48; O 4.34 -0.09 -0.44; O 0.13 -0.51 4.44; O 2.32 -2.03 3.49; O 2.76 1.75 3.55; Al 3.96 1.57 2.29; O 4.56 -2.46 1.73", "rates": {"25 °C": {"log10_prefactor_per_s": 15.2, "log10_rate_once_there_per_s": -1.7, "log10_rate_at_1_bar_per_s": -28.8, "its_range_over_the_methods": [-34.5, -25.3], "free_energy_of_reaction_eV": 0.76}, "400 °C": {"log10_prefactor_per_s": 14.2, "log10_rate_once_there_per_s": 6.7, "log10_rate_at_1_bar_per_s": -10.4, "its_range_over_the_methods": [-12.9, -8.9], "free_energy_of_reaction_eV": 1.43}, "900 °C": {"log10_prefactor_per_s": 14.0, "log10_rate_once_there_per_s": 9.7, "log10_rate_at_1_bar_per_s": -3.9, "its_range_over_the_methods": [-5.4, -3.1], "free_energy_of_reaction_eV": 2.3}}}}, {"cell": 2, "atoms_M_and_X": [5, 46], "chosen_for": "being typical", "outcome": "The path has one saddle. The barrier counts from another minimum of the molecule's, which lies 0.23 eV under the path's start. The products' lowest form is 0.24 eV under the path's own end. M and X stay bonded in the products.", "over_the_free_gas_and_the_bare_film_eV": {"before the top": {"r²SCAN+rVV10": 1.62, "r²SCAN": 1.91, "rev-vdW-DF2": 2.08, "PBE0-D3(BJ)": 1.27}, "top": {"r²SCAN+rVV10": 2.64, "r²SCAN": 2.93, "rev-vdW-DF2": 3.07, "PBE0-D3(BJ)": 2.32}, "products": {"r²SCAN+rVV10": 1.45, "r²SCAN": 1.75, "rev-vdW-DF2": 1.91, "PBE0-D3(BJ)": 1.11}}, "barrier_eV": {"r²SCAN+rVV10": 1.02, "r²SCAN": 1.02, "rev-vdW-DF2": 0.99, "PBE0-D3(BJ)": 1.05}, "r²SCAN+rVV10": {"zero-point_energies_to_add_eV": {"before the top": 0.2, "top": 0.04, "products": 0.16}, "top's_imaginary_wavenumber_with_the_rest_of_the_film_held_per_cm": 1033, "bare_film": {"M's_neighbours_Å": "O 1.78, O 1.82, O 1.87, O 1.96, O 1.96", "X's_neighbours_Å": "Al 1.78, Al 1.81, Zr 2.21", "angles_at_X_from_M_degrees": [95, 136], "distances_Å": {"M–X": 1.78}, "Bader_charges": {"M": 2.5, "X": -1.57}, "gap_at_Γ_eV": {"r²SCAN+rVV10": 4.17, "PBE0-D3(BJ)": 6.1}}, "before the top": {"distances_Å": {"M–X": 1.86, "M–Y": 1.87, "Y–H": 1.03, "X–H": 2.68}, "Bader_charges": {"M": 2.47, "X": -1.59, "Y": -1.51, "H": 0.5}, "Y's_neighbours_Å": "H 1.02, H 1.03, H 1.03, Al 1.87", "other_bonds_changed": {"made": {"Al(M)–O": 1, "Al–O": 1, "O(X)–Zr": 1, "O–Zr": 1}, "parted": {"Al–O": 1, "Al(M)–O": 2, "O–Zr": 1}}, "gap_at_Γ_eV": {"r²SCAN+rVV10": 4.1, "PBE0-D3(BJ)": 6.04}}, "top": {"distances_Å": {"M–X": 1.76, "M–Y": 2.03, "Y–H": 1.28, "X–H": 1.25}, "Bader_charges": {"M": 2.48, "X": -1.52, "Y": -1.53, "H": 0.52}, "other_bonds_changed": {"made": {"Al(M)–O": 1, "Al–O": 1, "O(X)–Zr": 1, "O–Zr": 1, "Zr–N(Y)": 1}, "parted": {"Al(M)–O": 2, "O–Zr": 1, "O(X)–Zr": 1}}, "gap_at_Γ_eV": {"r²SCAN+rVV10": 4.08, "PBE0-D3(BJ)": 6.0}}, "products": {"distances_Å": {"M–X": 1.8, "M–Y": 1.81, "Y–H": 3.34, "X–H": 1.04}, "Bader_charges": {"M": 2.46, "X": -1.54, "Y": -1.64, "H": 0.64}, "Y's_neighbours_Å": "H 1.01, H 1.03, Al 1.81, Zr 2.36", "other_bonds_changed": {"made": {"Al–O": 1, "O(X)–Zr": 1, "O–Zr": 1, "Zr–N(Y)": 1}, "parted": {"Al(M)–O": 2, "O–Zr": 1, "O(X)–Zr": 1}}, "gap_at_Γ_eV": {"r²SCAN+rVV10": 4.11, "PBE0-D3(BJ)": 6.04}}, "atoms_about_M_at_the_top_Å": "Al(M) 0.00 0.00 0.00; O 1.26 -0.25 -1.17; O -0.76 -1.30 0.87; O(X) -0.13 1.75 -0.12; H(H) -0.79 1.23 -1.05; O 1.23 0.37 1.37; N(Y) -1.58 0.25 -1.25; H -1.29 -0.44 -1.94; O -1.96 0.69 1.64; Zr 2.78 -0.55 0.32; Zr -0.45 -0.39 2.84; Al -1.62 2.34 0.73; H -2.11 0.92 -1.83; Zr -3.03 -0.99 0.34; Zr 1.97 2.42 -0.81; O -2.12 -2.34 -1.15; O 0.15 0.12 -3.67; O 0.47 2.88 -2.30; O -0.77 3.07 2.08; O -1.94 3.21 -0.87; Al -0.44 4.03 -1.32; O 0.85 4.18 -0.09; O -4.21 -0.66 -1.56; O -2.94 1.09 -3.43", "rates": {"25 °C": {"log10_prefactor_per_s": 15.5, "log10_rate_once_there_per_s": -1.8, "log10_rate_at_1_bar_per_s": -40.5, "its_range_over_the_methods": [-47.8, -35.1], "free_energy_of_reaction_eV": 2.09}, "400 °C": {"log10_prefactor_per_s": 14.2, "log10_rate_once_there_per_s": 6.5, "log10_rate_at_1_bar_per_s": -15.7, "its_range_over_the_methods": [-18.9, -13.3], "free_energy_of_reaction_eV": 2.79}, "900 °C": {"log10_prefactor_per_s": 13.9, "log10_rate_once_there_per_s": 9.5, "log10_rate_at_1_bar_per_s": -7.1, "its_range_over_the_methods": [-8.9, -5.7], "free_energy_of_reaction_eV": 3.69}}}, "doubts": ["Some of these results are doubtful; see the notes after them."], "notes_on_the_results": {"doubts": ["With the gas taken from the path's start, the film relaxes to a form 0.56 eV over its first, so energies over the bare film may be too high by as much, and the barrier off by as much."]}}, {"cell": 3, "atoms_M_and_X": [5, 86], "chosen_for": "being typical", "outcome": "The path has one saddle. M and X stay bonded in the products.", "over_the_free_gas_and_the_bare_film_eV": {"before the top": {"r²SCAN+rVV10": 1.13, "r²SCAN": 1.47, "rev-vdW-DF2": 1.32, "PBE0-D3(BJ)": 0.97}, "top": {"r²SCAN+rVV10": 2.4, "r²SCAN": 2.73, "rev-vdW-DF2": 2.61, "PBE0-D3(BJ)": 2.15}, "products": {"r²SCAN+rVV10": 1.56, "r²SCAN": 1.91, "rev-vdW-DF2": 1.71, "PBE0-D3(BJ)": 1.38}}, "barrier_eV": {"r²SCAN+rVV10": 1.27, "r²SCAN": 1.27, "rev-vdW-DF2": 1.29, "PBE0-D3(BJ)": 1.18}, "r²SCAN+rVV10": {"zero-point_energies_to_add_eV": {"before the top": 0.17, "top": 0.15, "products": 0.17}, "top's_imaginary_wavenumber_with_the_rest_of_the_film_held_per_cm": 643, "bare_film": {"M's_neighbours_Å": "O 1.80, O 1.81, O 1.86, O 1.88, O 1.96", "X's_neighbours_Å": "Al 1.96, Zr 2.01, Zr 2.10", "angles_at_X_from_M_degrees": [102, 139], "distances_Å": {"M–X": 1.96}, "Bader_charges": {"M": 2.51, "X": -1.38}, "gap_at_Γ_eV": {"r²SCAN+rVV10": 3.92, "PBE0-D3(BJ)": 5.81}}, "before the top": {"distances_Å": {"M–X": 2.11, "M–Y": 2.21, "Y–H": 1.02, "X–H": 1.89}, "Bader_charges": {"M": 2.51, "X": -1.37, "Y": -1.54, "H": 0.46}, "Y's_neighbours_Å": "H 1.02, H 1.02, H 1.05, Al 1.97, Al 2.21", "other_bonds_changed": {"made": {"Al–N(Y)": 1, "Al–O": 1}}, "gap_at_Γ_eV": {"r²SCAN+rVV10": 3.86, "PBE0-D3(BJ)": 5.75}}, "top": {"distances_Å": {"M–X": 2.82, "M–Y": 1.93, "Y–H": 2.15, "X–H": 0.97}, "Bader_charges": {"M": 2.48, "X": -1.28, "Y": -1.64, "H": 0.55}, "other_bonds_changed": {"made": {"Al–N(Y)": 1, "Al–O": 1}}, "gap_at_Γ_eV": {"r²SCAN+rVV10": 3.52, "PBE0-D3(BJ)": 5.38}}, "products": {"distances_Å": {"M–X": 2.39, "M–Y": 1.91, "Y–H": 3.71, "X–H": 0.99}, "Bader_charges": {"M": 2.5, "X": -1.4, "Y": -1.64, "H": 0.65}, "Y's_neighbours_Å": "H 1.00, H 1.01, Al 1.88, Al 1.91", "other_bonds_changed": {"made": {"Al–N(Y)": 1, "Al–O": 1}}, "gap_at_Γ_eV": {"r²SCAN+rVV10": 3.27, "PBE0-D3(BJ)": 5.14}}, "atoms_about_M_at_the_top_Å": "Al(M) 0.00 0.00 0.00; O -1.04 1.35 0.44; O 0.52 -0.43 -1.67; O -0.71 -1.52 0.66; N(Y) 0.70 0.14 1.80; H(H) 1.80 -0.90 0.27; O 1.44 1.58 0.11; H 0.09 -0.44 2.37; Al 0.36 1.99 1.58; H 1.65 -0.07 2.07; O(X) 2.17 -1.79 0.19; O -0.06 -3.47 -0.75; Zr 0.93 -3.28 1.10; Zr 3.48 1.54 -0.11; O -0.82 2.02 3.14; O 3.48 0.32 1.83; O 1.29 -2.21 3.03; Zr 4.02 -1.52 1.13; O 1.73 0.75 4.25; Al 1.17 -0.96 4.52; O 3.34 -3.35 1.99", "rates": {"25 °C": {"log10_prefactor_per_s": 13.1, "log10_rate_once_there_per_s": -8.4, "log10_rate_at_1_bar_per_s": -38.4, "its_range_over_the_methods": [-44.0, -34.2], "free_energy_of_reaction_eV": 2.2}, "400 °C": {"log10_prefactor_per_s": 13.1, "log10_rate_once_there_per_s": 3.6, "log10_rate_at_1_bar_per_s": -14.7, "its_range_over_the_methods": [-17.2, -12.9], "free_energy_of_reaction_eV": 2.87}, "900 °C": {"log10_prefactor_per_s": 13.2, "log10_rate_once_there_per_s": 7.7, "log10_rate_at_1_bar_per_s": -6.6, "its_range_over_the_methods": [-8.0, -5.5], "free_energy_of_reaction_eV": 3.73}}}}, {"cell": 3, "atoms_M_and_X": [11, 30], "chosen_for": "a low top", "outcome": "The path has one saddle. M and X stay bonded in the products.", "over_the_free_gas_and_the_bare_film_eV": {"before the top": {"r²SCAN+rVV10": -0.33, "r²SCAN": 0.01, "rev-vdW-DF2": -0.12, "PBE0-D3(BJ)": -0.43}, "top": {"r²SCAN+rVV10": 1.04, "r²SCAN": 1.39, "rev-vdW-DF2": 1.23, "PBE0-D3(BJ)": 0.99}, "products": {"r²SCAN+rVV10": 0.71, "r²SCAN": 1.05, "rev-vdW-DF2": 0.91, "PBE0-D3(BJ)": 0.63}}, "barrier_eV": {"r²SCAN+rVV10": 1.36, "r²SCAN": 1.37, "rev-vdW-DF2": 1.35, "PBE0-D3(BJ)": 1.41}, "r²SCAN+rVV10": {"zero-point_energies_to_add_eV": {"before the top": 0.17, "top": 0.03, "products": 0.13}, "top's_imaginary_wavenumber_with_the_rest_of_the_film_held_per_cm": 422, "bare_film": {"M's_neighbours_Å": "O 1.80, O 1.83, O 1.84, O 1.85, O 1.91", "X's_neighbours_Å": "Al 1.85, Zr 2.13, Zr 2.34, Zr 2.36", "angles_at_X_from_M_degrees": [91, 101, 110], "distances_Å": {"M–X": 1.85}, "Bader_charges": {"M": 2.5, "X": -1.44}, "gap_at_Γ_eV": {"r²SCAN+rVV10": 3.92, "PBE0-D3(BJ)": 5.81}}, "before the top": {"distances_Å": {"M–X": 1.87, "M–Y": 2.08, "Y–H": 1.03, "X–H": 2.36}, "Bader_charges": {"M": 2.51, "X": -1.42, "Y": -1.41, "H": 0.48}, "Y's_neighbours_Å": "H 1.02, H 1.02, H 1.03, Al 2.08", "gap_at_Γ_eV": {"r²SCAN+rVV10": 3.95, "PBE0-D3(BJ)": 5.84}}, "top": {"distances_Å": {"M–X": 1.98, "M–Y": 2.07, "Y–H": 1.49, "X–H": 1.1}, "Bader_charges": {"M": 2.51, "X": -1.42, "Y": -1.48, "H": 0.56}, "other_bonds_changed": {"made": {"Zr–N(Y)": 1}}, "gap_at_Γ_eV": {"r²SCAN+rVV10": 3.75, "PBE0-D3(BJ)": 5.56}}, "products": {"distances_Å": {"M–X": 1.94, "M–Y": 2.29, "Y–H": 2.29, "X–H": 0.98}, "Bader_charges": {"M": 2.51, "X": -1.42, "Y": -1.55, "H": 0.63}, "Y's_neighbours_Å": "H 1.02, H 1.03, Al 2.08, Al 2.29, Zr 2.38", "other_bonds_changed": {"made": {"Al–N(Y)": 1, "Zr–N(Y)": 1}, "parted": {"O(X)–Zr": 1}}, "gap_at_Γ_eV": {"r²SCAN+rVV10": 3.87, "PBE0-D3(BJ)": 5.76}}, "atoms_about_M_at_the_top_Å": "Al(M) 0.00 0.00 0.00; O -1.04 1.24 0.83; O -1.27 -0.92 -0.98; O 0.55 0.96 -1.51; H(H) 1.85 -0.51 0.17; O -0.14 -1.26 1.48; O(X) 1.48 -1.17 -0.62; N(Y) 1.69 0.77 0.91; H 2.29 1.23 0.23; H 2.24 0.50 1.72; Zr 0.08 2.61 1.86; Zr -0.43 -2.49 -2.00; Zr 2.29 0.17 -2.43; Zr 1.30 -3.03 0.55; O 1.20 3.29 0.30; O 0.68 1.14 3.26; O 1.36 -1.84 -2.96; O 2.58 -2.03 1.81; O 3.79 1.17 -1.24; O 1.11 -3.83 -1.55; Al 2.87 3.36 1.01; O 3.26 -3.20 -0.38; O 4.15 2.26 1.48", "rates": {"25 °C": {"log10_prefactor_per_s": 15.2, "log10_rate_once_there_per_s": -7.9, "log10_rate_at_1_bar_per_s": -13.2, "its_range_over_the_methods": [-19.1, -12.3], "free_energy_of_reaction_eV": 1.31}, "400 °C": {"log10_prefactor_per_s": 14.1, "log10_rate_once_there_per_s": 3.8, "log10_rate_at_1_bar_per_s": -3.5, "its_range_over_the_methods": [-6.1, -3.1], "free_energy_of_reaction_eV": 1.96}, "900 °C": {"log10_prefactor_per_s": 13.7, "log10_rate_once_there_per_s": 7.9, "log10_rate_at_1_bar_per_s": 0.0, "its_range_over_the_methods": [-1.5, 0.3], "free_energy_of_reaction_eV": 2.78}}}}, {"cell": 3, "atoms_M_and_X": [11, 52], "chosen_for": "a low top", "outcome": "The path has one saddle. The barrier counts from another minimum of the molecule's, which lies 0.60 eV under the path's start. The products' lowest form is 0.10 eV under the path's own end. M and X stay bonded in the products.", "over_the_free_gas_and_the_bare_film_eV": {"before the top": {"r²SCAN+rVV10": -0.33, "r²SCAN": 0.01, "rev-vdW-DF2": -0.12, "PBE0-D3(BJ)": -0.43}, "top": {"r²SCAN+rVV10": 0.98, "r²SCAN": 1.32, "rev-vdW-DF2": 1.17, "PBE0-D3(BJ)": 0.86}, "products": {"r²SCAN+rVV10": 0.45, "r²SCAN": 0.79, "rev-vdW-DF2": 0.65, "PBE0-D3(BJ)": 0.34}}, "barrier_eV": {"r²SCAN+rVV10": 1.31, "r²SCAN": 1.3, "rev-vdW-DF2": 1.28, "PBE0-D3(BJ)": 1.29}, "r²SCAN+rVV10": {"zero-point_energies_to_add_eV": {"before the top": 0.17, "top": 0.01, "products": 0.13}, "top's_imaginary_wavenumber_with_the_rest_of_the_film_held_per_cm": 465, "bare_film": {"M's_neighbours_Å": "O 1.80, O 1.83, O 1.84, O 1.85, O 1.91", "X's_neighbours_Å": "Al 1.79, Al 1.83, Zr 2.12", "angles_at_X_from_M_degrees": [111, 127], "distances_Å": {"M–X": 1.83}, "Bader_charges": {"M": 2.5, "X": -1.53}, "gap_at_Γ_eV": {"r²SCAN+rVV10": 3.92, "PBE0-D3(BJ)": 5.81}}, "before the top": {"distances_Å": {"M–X": 1.87, "M–Y": 2.08, "Y–H": 1.02, "X–H": 3.54}, "Bader_charges": {"M": 2.51, "X": -1.52, "Y": -1.41, "H": 0.44}, "Y's_neighbours_Å": "H 1.02, H 1.02, H 1.03, Al 2.08", "gap_at_Γ_eV": {"r²SCAN+rVV10": 3.94, "PBE0-D3(BJ)": 5.84}}, "top": {"distances_Å": {"M–X": 1.92, "M–Y": 2.52, "Y–H": 1.46, "X–H": 1.1}, "Bader_charges": {"M": 2.5, "X": -1.51, "Y": -1.56, "H": 0.6}, "other_bonds_changed": {"made": {"Al–N(Y)": 1}}, "gap_at_Γ_eV": {"r²SCAN+rVV10": 3.84, "PBE0-D3(BJ)": 5.74}}, "products": {"distances_Å": {"M–X": 2.0, "M–Y": 2.1, "Y–H": 3.6, "X–H": 0.98}, "Bader_charges": {"M": 2.51, "X": -1.47, "Y": -1.58, "H": 0.63}, "Y's_neighbours_Å": "H 1.02, H 1.03, Al 2.10, Al 2.16, Zr 2.48", "other_bonds_changed": {"made": {"Al–N(Y)": 1, "Zr–N(Y)": 1}, "parted": {"O–Zr": 1}}, "gap_at_Γ_eV": {"r²SCAN+rVV10": 3.83, "PBE0-D3(BJ)": 5.73}}, "atoms_about_M_at_the_top_Å": "Al(M) 0.00 0.00 0.00; O -1.27 -0.78 -1.04; O -0.87 1.36 0.88; O 1.27 -1.10 -0.79; O -0.03 -1.12 1.49; O(X) 0.68 1.23 -1.31; H(H) 1.32 1.45 -0.44; N(Y) 2.09 1.18 0.78; H 1.86 0.95 1.75; H 2.73 0.43 0.54; Al -0.08 2.75 -2.01; Zr 2.43 0.16 -2.42; O -1.91 2.39 -1.64; Zr 0.09 2.89 1.95; O 0.82 1.28 3.16; O 1.07 3.46 0.28; Al 2.83 3.05 0.93; O 3.90 1.23 -1.26; O -0.57 2.28 -3.67; O 1.61 3.30 -2.42; O 4.35 2.35 1.53", "rates": {"25 °C": {"log10_prefactor_per_s": 15.3, "log10_rate_once_there_per_s": -6.8, "log10_rate_at_1_bar_per_s": -12.0, "its_range_over_the_methods": [-17.7, -10.0], "free_energy_of_reaction_eV": 1.05}, "400 °C": {"log10_prefactor_per_s": 14.1, "log10_rate_once_there_per_s": 4.3, "log10_rate_at_1_bar_per_s": -2.9, "its_range_over_the_methods": [-5.5, -2.1], "free_energy_of_reaction_eV": 1.7}, "900 °C": {"log10_prefactor_per_s": 13.7, "log10_rate_once_there_per_s": 8.1, "log10_rate_at_1_bar_per_s": 0.3, "its_range_over_the_methods": [-1.1, 0.8], "free_energy_of_reaction_eV": 2.53}}}}], "run_times": ["r²SCAN+rVV10 relaxation of the film alone, in VASP, 3 runs (110 atoms): 172 to 228 s each on 16 vCPUs (AMD EPYC, Intel Xeon).", "a search for the reaction's paths with the learned potential PET-MAD and D3(BJ), 3 runs (114 atoms): 5,200 to 7,817 s each on 8 vCPUs (AMD EPYC).", "r²SCAN+rVV10 search for the saddle and its two sides, in VASP, with the learned potential PET-MAD choosing the steps, 6 runs (114 atoms): 1,310 to 3,423 s each on 16 vCPUs (AMD EPYC, Intel Xeon).", "r²SCAN+rVV10 relaxation of the products, in VASP, with the learned potential PET-MAD choosing the steps, 6 runs (114 atoms): 201 to 294 s each on 16 vCPUs (AMD EPYC).", "r²SCAN+rVV10 relaxation of the film once the gas is taken out, in VASP, with the learned potential PET-MAD choosing the steps, 7 runs (110 atoms): 330 to 1,480 s each on 16 vCPUs (AMD EPYC, Intel Xeon).", "a search for the molecule's other poses with the learned potential PET-MAD and D3(BJ), 6 runs (114 atoms): 83 to 163 s each on 4 vCPUs (AMD EPYC, Intel Xeon).", "single points in r²SCAN+rVV10, then rev-vdW-DF2, then r²SCAN, then PBE0-D3(BJ), in VASP, 22 runs (4 to 114 atoms): 165 to 4,509 s each on 16 vCPUs (AMD EPYC, Intel Xeon).", "r²SCAN+rVV10 vibrations of the reacting atoms, by finite differences, in VASP, 24 runs (110 to 114 atoms): 677 to 2,768 s each on 16 vCPUs (AMD EPYC, Intel Xeon).", "r²SCAN+rVV10 single points with no spin, opposed spins and as a triplet, in VASP, 12 runs (114 atoms): 583 to 1,459 s each on 16 vCPUs (AMD EPYC, Intel Xeon).", "r²SCAN+rVV10 relaxation of the intact molecule, in VASP, with the learned potential PET-MAD choosing the steps (114 atoms): 329 s on 16 vCPUs (Intel Xeon).", "r²SCAN+rVV10 relaxation and vibrations of the free gas, in VASP (4 atoms): 650 s on 16 vCPUs (Intel Xeon)."]}